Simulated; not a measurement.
{"formula": "La3NbO7", "space_group": "C222_1", "property": "effective masses", "method": {"name": "r²SCAN without spin–orbit coupling or phonons, as the bare bands' conductivity masses, averaged over each edge's carriers at 300 K", "program": "The DFT code and BoltzTraP2 26.3.1", "known_error": "In our tests against HSE06 with spin–orbit coupling, r²SCAN's mean masses were 8% off for the electrons of 12 semiconductors and 13% off for the holes of nine, which were mostly too light."}, "notes": ["A carrier's mass is the harmonic mean over directions.", "The distance to the next band is the least at one k-point, among the states within 0.1 eV of the edge.", "Coordinates of k are in the reciprocal axes of the conventional cell.", "The remaining notes are on the crystal's structure and ground state.", "In a wide-gap oxide of Ti, V, Nb, Ta, Mo or W, the gap in r²SCAN is typically 0 to 15% below the measured edge of absorption, by our tests."], "values": {"electron_mass_mₑ": 1.4, "electron_masses_by_direction_mₑ": {"along c": 0.73, "along b": 2.0, "along a": 3.9}, "electron_density_of_states_mass_mₑ": 3.7, "effective_density_of_conduction_states_at_300_K_per_cm3": 1.8e+20, "conduction_bottom_at": "Γ", "distance_to_the_next_conduction_band_eV": 0.01, "hole_mass_mₑ": 2.4, "hole_masses_by_direction_mₑ": {"along a": 1.1, "along c": 5.1, "along b": 6.3}, "hole_density_of_states_mass_mₑ": 4.0, "effective_density_of_valence_states_at_300_K_per_cm3": 2e+20, "valence_top_at": "near k = (0, 0.78, 0)", "distance_to_the_next_valence_band_eV": 0.0}, "structure": {"cell": {"a": 7.774, "b": 11.052, "c": 7.824}, "sites": [["La", "4a", 0.0198, 0, 0], ["La", "8c", 0.2339, 0.2672, 0.7556], ["Nb", "4a", 0.5009, 0, 0], ["O", "4b", 0, 0.1285, 0.25], ["O", "4b", 0, 0.552, 0.25], ["O", "4b", 0, 0.8655, 0.25], ["O", "8c", 0.1779, 0.3772, 0.0333], ["O", "8c", 0.1963, 0.38, 0.478]], "relaxed_in": "r²SCAN", "starting_structure": "a calculated one from the Alexandria database"}, "ground_state": {"method": "r²SCAN", "program": "dft", "energy_above_hull_meV_per_atom": 8, "magnetic_order": "none"}, "notes_on_the_results": {"notes": ["The remaining notes are on the crystal's structure and ground state.", "The crystal lies 8 meV per atom above another structure of this formula, a measured one (COD 1001651) in space group Pnma."]}, "run_times": {"this_property": ["r²SCAN single point with band energies, 5 runs (22 atoms, 36 k-points): from 19 s (bands at 39 k-points) to 71 s (bands at 320 k-points) on 16 vCPUs (AMD EPYC), summing to 4.0 min.", "r²SCAN single point with band energies (22 atoms, 36 k-points, bands at 1 k-point): 18 s on 4 vCPUs (AMD EPYC).", "BoltzTraP2, band interpolation and Boltzmann transport (22 atoms, 9 bands, 488 irreducible k-points): 6 s on 4 vCPUs (AMD EPYC).", "Together these used 65 vCPU-minutes."]}}